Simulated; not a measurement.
{"formula": "Au4GeBi2", "space_group": "P2_1/m", "property": "plasma frequency and Fermi velocity", "method": {"name": "r²SCAN", "program": "The DFT code and BoltzTraP2 26.3.1", "known_error": "In our tests on 28 metals, its plasma frequencies missed the measured ones by 13% in the median and were mostly too high, most of all in the magnets Fe and FeSn, at 1.7 and 2.6 times the measured."}, "notes": ["BoltzTraP2 interpolated the bands from 3680 irreducible k-points. The sums over the Fermi surface are at 300 K, without spin–orbit coupling. The plasma frequency is Drude's, unscreened. All electrons are taken to have one mean free path λ, which isn't calculated. Correlations that make electrons heavier are left out."], "caution": "The crystal's structure or ground state is in some doubt; see the notes after the results.", "structure": {"cell": {"a": 7.147, "b": 6.674, "c": 6.88, "beta": 101.55}, "sites": [["Au", "2e", 0.0247, 0.25, 0.354], ["Au", "2e", 0.637, 0.25, 0.3841], ["Au", "4f", 0.2562, 0.5357, 0.9367], ["Ge", "2e", 0.3012, 0.25, 0.1751], ["Bi", "2e", 0.3688, 0.25, 0.6498], ["Bi", "2e", 0.8995, 0.25, 0.762]], "relaxed_in": "r²SCAN", "starting_structure": "a calculated one from the Alexandria database"}, "values": {"plasma_frequency_eV": 3.98, "rms_fermi_velocity_1e5_m_per_s": 6.22, "resistivity_times_mean_free_path_1e-16_ohm_m2": 20.7, "lowest_plasma_frequency_eV": 3.58, "highest_plasma_frequency_eV": 4.25, "resistivity_times_mean_free_path_along_best_axis_1e-16_ohm_m2": 18.8, "resistivity_times_mean_free_path_along_worst_axis_1e-16_ohm_m2": 24.9}, "ground_state": {"method": "r²SCAN", "program": "dft", "energy_above_hull_meV_per_atom": 66, "magnetic_order": "none"}, "notes_on_the_results": {"notes": ["The plasma frequency is 4.25 eV along b, 4.08 at 17° from the normal to the ab plane and 3.58 at 17° from a, with a root mean square of 3.98. On their own k-mesh, these sums have 0.36 states per eV and atom at the Fermi level.", "The resistivity times λ is 18.8 × 10⁻¹⁶ Ω m² along b, 19.4 at 12° from [101] and 24.9 at 9° from [10−1], with a harmonic mean of 20.7.", "The remaining notes are on the crystal's structure and ground state.", "The crystal's relaxation moved far from the starting structure."]}, "run_times": {"this_property": ["r²SCAN single point with band energies, 14 runs (14 atoms, 144 k-points): from 20 s (bands at 75 k-points) to 91 s (bands at 736 k-points) on 16 vCPUs, summing to 15 min.", "BoltzTraP2, band interpolation and Boltzmann transport, 4 runs (14 atoms, 7 bands): from 3 s (75 irreducible k-points) to 9 s (1,372 irreducible k-points) on 4 vCPUs (AMD EPYC), summing to 21 s.", "BoltzTraP2, band interpolation and Boltzmann transport (14 atoms, 7 bands, 3,680 irreducible k-points): 37 s on 32 vCPUs (AMD EPYC).", "Together these used 4.3 vCPU-hours."]}}